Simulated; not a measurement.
{"formula": "Ti9NbZn2", "space_group": "P4/mmm", "property": "a calculation that gave no result", "of": {"calculation": "magnetocrystalline anisotropy", "settings": {"functional": "r2SCAN", "self-consistent": false}}, "method": {"name": "magnetocrystalline anisotropy, for the crystal as relaxed in r²SCAN", "program": "dft"}, "notes": ["The remaining notes are on the crystal's structure and ground state.", "r²SCAN can give a metal moments that are too large, or that the real one lacks, and can choose the wrong order."], "structure": {"cell": {"a": 4.039, "c": 12.275}, "sites": [["Ti", "1a", 0, 0, 0], ["Ti", "2e", 0, 0.5, 0.5], ["Ti", "2g", 0, 0, 0.3401], ["Ti", "4i", 0, 0.5, 0.1713], ["Nb", "1c", 0.5, 0.5, 0], ["Zn", "2h", 0.5, 0.5, 0.3378]], "relaxed_in": "r²SCAN", "starting_structure": "a calculated one from the Alexandria database"}, "ground_state": {"method": "r²SCAN", "program": "dft", "energy_above_hull_meV_per_atom": 54, "magnetic_order": "antiferromagnetic"}, "notes_on_the_results": {"notes": ["The anisotropy is not settled, since the spins' response to spin–orbit coupling could not be solved."]}, "run_times": {"this_calculation": ["r²SCAN single point with force-theorem magnetic anisotropy, stopped by an error (24 atoms, 147 k-points, spin-polarised): 3.2 min on 16 vCPUs (Intel Xeon)."]}}